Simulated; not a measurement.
{"formula": "Na2UO2(P2O7)", "space_group": "Pna2_1", "property": "point defect", "of": {"defect": "F on O's site", "site": ["O", "4a", 0.2247, 0.5343, 0.2505]}, "method": {"name": "r²SCAN supercell at one k-point, searched from several starting structures in PBEsol, corrected for its size, and set against HSE06's band edges", "program": "VASP 6.6.1, with our DFT code for the band edges and the permittivity, and pydefect 0.10.1 for the correction"}, "notes": ["The band edges are HSE06's, by our DFT code, 4.3 eV apart. Aligned by the mean electrostatic potential, HSE06's valence-band top lies 0.75 eV below r²SCAN's, and its conduction-band bottom 0.94 eV above r²SCAN's, whose gap is 2.62 eV with the supercell's settings. These values leave out spin–orbit coupling, which narrows the ground state's gap by 0.26 eV. Unless it is said below, a deep level stays put while those edges move, so its depth changes by that edge's shift.", "Only the nearest neighbours are listed, so longer bonds may be left out.", "The remaining notes are on the crystal's structure and ground state.", "Where empty 5f levels set the gap, that in r²SCAN can be far narrower than a hybrid functional's, and we haven't tested it against measurement.", "With spin–orbit coupling a gap in r²SCAN is usually too narrow, so it needn't be nearer the real one than the gap without."], "caution": "Some of these results are doubtful; see the notes after them.", "values": {"stable_charges": null, "transition_levels": null, "formation_energy_with_fermi_level_at_valence_band_top_eV": null, "formation_energy_with_fermi_level_in_mid_gap_eV": null}, "structure": {"cell": {"a": 13.317, "b": 8.089, "c": 6.976}, "sites": [["Na", "4a", 0.0327, 0.017, 0], ["Na", "4a", 0.1643, 0.265, 0.2672], ["U", "4a", 0.2001, 0.7507, 0.2601], ["P", "4a", 0.0767, 0.3421, 0.7604], ["P", "4a", 0.0972, 0.7113, 0.7601], ["O", "4a", 0.0109, 0.8308, 0.7567], ["O", "4a", 0.0214, 0.7533, 0.2515], ["O", "4a", 0.0437, 0.5314, 0.7764], ["O", "4a", 0.14, 0.2915, 0.9337], ["O", "4a", 0.1447, 0.3164, 0.5882], ["O", "4a", 0.1762, 0.9697, 0.264], ["O", "4a", 0.1613, 0.7121, 0.5798], ["O", "4a", 0.1639, 0.7334, 0.9357], ["O", "4a", 0.2247, 0.5343, 0.2505]], "relaxed_in": "r²SCAN", "starting_structure": "a measured one from the Crystallography Open Database"}, "ground_state": {"method": "r²SCAN", "program": "our DFT code", "energy_above_hull_meV_per_atom": 0, "magnetic_order": "none"}, "notes_on_the_results": {"notes": ["Charges from +1 to −1 were calculated, in a supercell of 112 atoms whose images lie 10.7 Å apart. There, at one mean-value k-point, away from Γ, VASP relaxed 13 defect structures with PBEsol, and then, with r²SCAN, the best at each charge that the defect held. A relaxation stops, often at its first step in the second functional, once it is predicted to gain under 4 meV more in the first or 8 meV in the second, and that gain is counted. One that runs out of steps may have up to 50 meV left. The size correction (after Kumagai and Oba) uses a static permittivity of 6.5 to 11.9 by axis. Of three sites it is on the one that is lowest at a charge of +1, by 0.64 and 1.50 eV in PBEsol. Its other charges were started only there, and on another site its levels may differ. Of the nine sites that O has, only three were calculated.", "The defect's levels aren't settled, since at a charge of −1 a run didn't finish or didn't settle.", "The study goes on without counting those runs of the defect, so none of the numbers below is settled. That leaves no calculated state at a charge of −1, though one there may be stable. It may lie far lower, so any formation energy below may be far too high, and any charge beyond those that were calculated is a guess. As the Fermi level rises through the gap, the defect's charge goes from +1 to 0. (+1/0) lies 2.05 eV above the valence-band top and 2.26 eV below the conduction-band bottom. A missing state could only deepen the donor level.", "At a charge of +1, it has 1 U at 2.02 Å and 1 Na at 2.29 Å, where O had 1 U at 1.78 Å and 1 Na at 2.32 Å. At a charge of 0, with one unpaired electron and 91% of the atoms' spin on one U, it has 1 U at 2.05 Å and 1 Na at 2.23 Å, where O had 1 U at 1.78 Å and 1 Na at 2.32 Å.", "Formation energy, not settled: 0.00 eV with the Fermi level in mid-gap (−2.06 eV at the valence-band top and 0.00 eV at the conduction-band bottom), under the conditions of growth that favour the defect most, with chemical potentials, counted from the elements at 0 K, of −3.29 eV for F and −2.09 eV for O, in equilibrium with solid Na₂UF₆ from the Materials Project, solid Na₅P₃O₁₀ from the Materials Project, solid NaPO₃ from the Materials Project and solid U(PO₄)F (structure by analogy). Where the energy is below zero, the defect would form until it had moved the Fermi level.", "At a charge of +1 the defect can capture an electron from the conduction-band bottom, which frees 2.26 eV. Its luminescence isn't settled, since its levels aren't, so these numbers are only for information. The atoms then move, by 2.4 amu^½ Å in mass-weighted distance, and give 0.83 eV to phonons, so the emission peaks at 1.43 eV. Of that relaxation, 0.32 eV is the correction for the cell's size, mostly for the ions' polarisation beyond it. The motion and its forces are only those within the cell. By the forces that set off that motion, the phonons' mean energy is 68 meV, and so the Huang–Rhys factor is 12. That makes the band 0.56 eV wide at half its height in the cold, and 0.60 eV at 300 K. The two states' parabolas cross 0.62 eV up, which is the classical barrier to capture without light. Any error in HSE06's gap passes into these energies.", "At a charge of −1 at least one starting structure didn't settle, or rearranged the whole cell, and is left out. Much of the conduction-band bottom lies on U, whose 5f levels r²SCAN misplaces, so the defect's levels are less sure than usual.", "The remaining notes are on the crystal's structure and ground state.", "The ground state's band edges weren't searched for again with spin–orbit coupling, so its gap with that may be too wide."], "on_the_method": {"known_error": "Twenty donors' levels were 0.15 eV from measured ones on average, but the seven deeper than 0.1 eV were 0.4 off and the worst 1.4; formation energies were 0.5 eV off for Schottky and Frenkel pairs, nearly all in halides, and a like calculation of neutral oxygen vacancies was 0.8 eV off."}}, "run_times": {"this_property": ["Our DFT code, r²SCAN single point (56 atoms, 18 k-points): 14 s on 16 vCPUs (AMD EPYC).", "Our DFT code, HSE06 single point (56 atoms, 18 k-points): 4.5 min on 32 vCPUs (AMD EPYC).", "Our DFT code, r²SCAN single point with band energies (56 atoms, 32 k-points, bands at 4 k-points): 23 s on 16 vCPUs (AMD EPYC).", "Our DFT code, r²SCAN DFPT Γ-point phonons, permittivity and Born charges with their ground state (56 atoms, 24 k-points, 96-point k-mesh for the field's response in a reduced basis): 2.3 h on 16 vCPUs (AMD EPYC).", "pydefect, finite-size charge corrections, 9 runs: 2 to 4 s each on 4 vCPUs, summing to 25 s.", "Its runs, timed or not, include those on the perfect crystal, and any on an element, but not those behind its hull of competing phases."]}}